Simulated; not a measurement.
{"property": "hyperfine couplings of a paramagnetic defect, as ESR and ENDOR would see them", "host": "hexagonal La₂O₃", "formula": "La2O3", "defect": "Cu on a site of La", "symbol": "Cu_La", "charge": 1, "spin_S": "1/2", "method": "Every coupling is calculated by DFT, and not measured, in the plane-wave PAW program VASP 6.6.1 (a patched build), with the tensors as in Szász, Hornos, Marsman and Gali (Phys. Rev. B 88, 075202). Each is under its method's name: the screened hybrid HSE06; DD-PBE0, an unscreened hybrid with a share of 1/ε∞ = 0.225 of exact exchange (with ε∞ from r²SCAN in our DFT code); the meta-GGA r²SCAN; or the GGA PBEsol. With less exact exchange a trapped carrier tends to spread further. The cell has 120 sites, on r²SCAN's lattice from our DFT code, with the Γ point alone, a cutoff of 450 eV and the PAW files Cu_pv, La_GW and O. The starting structure and the spin came from an earlier search over sites, shapes and spins, in r²SCAN and HSE06 in our DFT code. HSE06 relaxed it at that spin, aiming at forces under 0.05 eV/Å. Each method was then made self-consistent at that one structure and spin, from HSE06's orbitals. The contact term includes VASP's perturbative term for the core's polarisation at Cu and O, which VASP finds with a GGA's potential in every method. It leaves out the frozen core's polarisation at La. No quadrupole coupling is given for La, as the field gradient there depends too much on the PAW file or on spin–orbit coupling. The calculation is scalar-relativistic, with no spin–orbit coupling, and so has no g shift and no orbital term. It has no vibrations either. Nuclear spins, moments and abundances are from EasySpin's table, after Stone (IAEA INDC(NDS)-0658 and 0650).", "lab_check": "For nuclei other than transition-metal guests' own, the method passed its check against 73 measured couplings of 45 centres: HSE06's median error in a coupling's size was 7%, with 65 within 30%. DD-PBE0's was 7%, r²SCAN's 10% and PBEsol's 19%. HSE06's median error in 16 measured quadrupole couplings' sizes was 8%, and 58 of 71 centres had the point group of their source's model. Signs weren't checked, and many of the measured values were read from abstracts or from others' tables. Another 8 measured centres have no finished calculation.", "known_error": "In tests in HSE06 on a few centres, the largest coupling of the atom with the most spin changed by up to 7% in a cell twice as large (5 centres, in SiC, AlN, Si₃N₄ and HfO₂), by up to 3% with a higher cutoff and finer grids (9 centres), and by under 1% when relaxed further (10). In the first two of those tests, weaker couplings changed by up to 11% and 6%. All of those were at the Γ point. For five more centres in smaller cells of InGaZnO₄, In₂O₃ and ZnO, three of them at a mean-value point, the higher cutoff and finer grids changed none by over 4%. In narrower gaps the spin reaches further, and the errors are larger: for Se⁺ in Si, in PBEsol, 512 sites on a mesh changed the nearest Si's coupling by about 20%, and a weaker one by over a factor of two. Each PAW file was tested on a few small radicals or free ions, against all-electron X2C in PySCF in the same functional, with the coupling's operator by our own code. Each isotope below has VASP's error in a for the worst test with s-like spin, and for the worst with pure p or d spin, whose a comes from polarisation alone, where there was such a test. Those errors are percentages of the all-electron HSE06 value, and a positive one lies on the side away from zero. With p or d spin, much of r²SCAN's and PBEsol's difference from HSE06 in a is this error in the core's treatment, so b and the atoms' spins compare the functionals more fairly. The field gradients weren't tested in that way. Quadrupole couplings of B, Zn, Ga, Ge and In may be somewhat off. Searching 47 defects again, with three times the random moves, found a state that was over 0.1 eV lower at 5 of their 154 stable charges (3%), all in oxides.", "definitions": "Couplings are for H = S·A·I, with the state's whole spin S, and include the sign of the isotope's magnetic moment. The isotropic part a is the contact term. The axial part b is half of the dipolar principal value of largest size, so an axial tensor has a + 2b along its axis and a − b across it. At g = 2, 28.0 MHz splits a line by 1 mT. Vzz is the electric field gradient's principal value of largest size, and η is |Vxx − Vyy|/|Vzz|. In the methods other than HSE06, b and Vzz are from the principal values whose axes lie nearest to HSE06's. An atom's spin is the net spin, in electrons, of all the space that is nearer to it than to any other atom, so a vacancy's is shared among its neighbours. The parts by angular momentum are those within its PAW sphere, which misses much of a diffuse orbital and can take in some of a neighbour's. Places are in Å from the defect's middle. They and the axes are in the Cartesian frame of the primitive cell below. A small v is a vacancy.", "notes": ["The search met a lower state, at this charge or another, in which the host had rearranged further or another defect had formed. That state wasn't taken as a start."], "structure_in_HSE06": {"in_words": "One Cu lies between the sites, with 4 O at 1.84 to 1.88 Å and 2 La at 3.21 Å. A 7-fold site of La is empty, 1.07 Å from the Cu.", "atoms_as_element_x_y_z_spin": ["Cu 0.42 -0.23 -0.23 0.00", "O 1.41 1.32 -0.29 0.02", "O -0.37 -1.89 -0.36 0.00", "O -0.26 0.17 -1.92 0.00", "O 1.33 -0.76 1.33 0.00", "O -2.51 1.47 -0.38 0.02", "O -0.47 2.64 1.83 0.90", "O -2.67 -1.08 1.93 0.00", "La 3.56 0.24 0.25 0.00", "La 1.57 -3.20 0.23 0.00", "La -0.40 -2.02 -2.90 0.00", "La 1.57 1.40 -2.89 0.00", "O 3.52 -2.04 -0.40 0.00", "O -0.45 0.22 3.86 0.00", "La -2.30 1.31 -2.70 0.00", "O 3.50 0.26 -2.14 0.00", "O 1.55 -3.18 -2.19 0.00", "La 1.51 1.35 3.20 0.00", "La -0.55 -2.03 3.19 0.00", "La -2.46 1.29 3.22 -0.01"]}, "spin_on_all_atoms_by_element": {"HSE06": {"Cu": 0.0, "La": -0.01, "O": 1.01}, "DD-PBE0": {"Cu": 0.0, "La": -0.01, "O": 1.01}, "r²SCAN": {"Cu": 0.0, "La": -0.01, "O": 1.01}, "PBEsol": {"Cu": 0.01, "La": -0.01, "O": 1.0}}, "isotopes": {"⁶³Cu": {"I": "3/2", "γ/2π_MHz/T": 11.3, "Q_barn": -0.22, "natural_abundance_percent": 69.17, "tests_on_radicals": {"with pure d spin": {"all_electron_a_in_HSE06_MHz": -367, "VASP's_error_percent": {"HSE06": -21, "r²SCAN": 2}}, "with s-like spin": {"all_electron_a_in_HSE06_MHz": 5937, "VASP's_error_percent": {"HSE06": 1, "r²SCAN": 1, "PBEsol": 3}}, "VASP's_error_in_b_in_HSE06_percent": 6}}, "¹⁷O": {"I": "5/2", "γ/2π_MHz/T": -5.774, "Q_barn": -0.0256, "natural_abundance_percent": 0.038, "tests_on_radicals": {"with s-like spin": {"all_electron_a_in_HSE06_MHz": -275, "VASP's_error_percent": {"HSE06": 3, "r²SCAN": 15, "PBEsol": 6}}, "with pure p spin": {"all_electron_a_in_HSE06_MHz": -58.8, "VASP's_error_percent": {"HSE06": 5, "r²SCAN": 69, "PBEsol": 19}}, "VASP's_error_in_b_in_HSE06_percent": 2}}, "¹³⁹La": {"I": "7/2", "γ/2π_MHz/T": 6.061, "Q_barn": 0.2, "natural_abundance_percent": 99.91, "tests_on_radicals": {"with pure d spin": "none", "with s-like spin": {"all_electron_a_in_HSE06_MHz": 2920, "VASP's_error_percent": {"HSE06": -8, "r²SCAN": -11, "PBEsol": -17}}, "VASP's_error_in_b_in_HSE06_percent": -2}}}, "about_the_shells": "No symmetry was imposed on the runs. The approximate point group has those of the crystal's operations that keep the nearby atoms within 0.07 Å (0.2 Å in a flexible network, if its bonds match), and the main spins and their couplings within 15%, in HSE06 or on a mesh if one was run. Spins and tensors are averaged over it, since the supercell and its k-point often have less symmetry than the defect. Where they split like nuclei by more than that, the group found is too low. A shell is the nuclei of one element that lie about as far from the defect's middle and whose principal values match within about 5% of the largest, by symmetry or by chance. Its values are their mean, and its place, neighbours and axis are those of one of them. Only the defect's own atoms, those with the most spin and the most strongly coupled are given, and none that lies nearly as close to the defect's image in the next cell. The values are for one frozen structure, whose spin can be gathered on fewer atoms than ESR finds. A real centre that hops or tunnels between like distortions shows their average, and one on another of the host's sites may differ.", "approximate_point_group": "C1", "shells": [{"nucleus": "⁶³Cu", "count": 1, "role": "the defect's own", "place_Å": "0.42 -0.23 -0.23", "from_the_nearest_atom_with_the_most_spin_Å": 3.65, "neighbours": "4 O at 1.84 to 1.88 Å and 2 La at 3.21 Å", "spin_on_each_atom": {"HSE06": -0.002, "DD-PBE0": -0.001, "r²SCAN": 0.002, "PBEsol": 0.009}, "isotropic_a_MHz": {"HSE06": -1.06, "DD-PBE0": -0.9, "r²SCAN": -1.24, "PBEsol": -5.47}, "core's_part_of_a_in_HSE06_MHz": 0.16, "axial_b_MHz": {"HSE06": 0.97, "DD-PBE0": 0.92, "r²SCAN": 1.42, "PBEsol": 1.67}, "principal_values_in_HSE06_MHz": [-2.21, -1.86, 0.89], "axis_of_b_in_HSE06": "-0.56 0.54 0.63", "quadrupole_coupling_eQVzz/h_MHz": {"HSE06": 75.7, "DD-PBE0": 73.6, "r²SCAN": 58.4, "PBEsol": 53.0}, "η_in_HSE06": 0.1}, {"nucleus": "¹⁷O", "count": 1, "role": "the one with the most spin in HSE06", "place_Å": "-0.47 2.64 1.83", "neighbours": "5 La at 2.68 to 2.81 Å and 2 O at 2.92 to 2.98 Å", "spin_on_each_atom": {"HSE06": 0.897, "DD-PBE0": 0.887, "r²SCAN": 0.792, "PBEsol": 0.574}, "spin_in_its_sphere_in_HSE06": {"s": 0.012, "p": 0.694}, "isotropic_a_MHz": {"HSE06": -39.9, "DD-PBE0": -38.6, "r²SCAN": -86.1, "PBEsol": -19.9}, "core's_part_of_a_in_HSE06_MHz": 110, "axial_b_MHz": {"HSE06": -127, "DD-PBE0": -127, "r²SCAN": -115, "PBEsol": -80.5}, "principal_values_in_HSE06_MHz": [-295, 87.9, 87.2], "axis_of_b_in_HSE06": "-0.09 0.63 0.77", "quadrupole_coupling_eQVzz/h_MHz": {"HSE06": -16.0, "DD-PBE0": -15.9, "r²SCAN": -14.1, "PBEsol": -9.37}, "η_in_HSE06": 0.02}, {"nucleus": "¹³⁹La", "count": 1, "place_Å": "-0.42 4.90 3.28", "from_the_nearest_atom_with_the_most_spin_Å": 2.68, "neighbours": "7 O at 2.29 to 2.70 Å", "spin_on_each_atom": {"HSE06": 0.012, "DD-PBE0": 0.012, "r²SCAN": 0.011, "PBEsol": 0.01}, "spin_in_its_sphere_in_HSE06": {"s": 0.001, "p": 0.01, "d": -0.003, "f": 0.003}, "isotropic_a_MHz": {"HSE06": -10.9, "DD-PBE0": -14.3, "r²SCAN": -7.05, "PBEsol": -27.1}, "axial_b_MHz": {"HSE06": 27.4, "DD-PBE0": 27.6, "r²SCAN": 28.9, "PBEsol": 23.7}, "principal_values_in_HSE06_MHz": [44.0, -38.4, -38.3], "axis_of_b_in_HSE06": "0.01 0.84 0.55"}, {"nucleus": "¹³⁹La", "count": 1, "place_Å": "-2.43 3.65 0.18", "from_the_nearest_atom_with_the_most_spin_Å": 2.75, "neighbours": "7 O at 2.26 to 2.80 Å", "spin_on_each_atom": {"HSE06": -0.005, "DD-PBE0": -0.005, "r²SCAN": -0.006, "PBEsol": -0.006}, "spin_in_its_sphere_in_HSE06": {"p": -0.001, "d": -0.002}, "isotropic_a_MHz": {"HSE06": -13.3, "DD-PBE0": -13.1, "r²SCAN": -16.0, "PBEsol": -13.1}, "axial_b_MHz": {"HSE06": -1.5, "DD-PBE0": -1.48, "r²SCAN": -1.65, "PBEsol": -1.18}, "principal_values_in_HSE06_MHz": [-16.3, -12.6, -10.9], "axis_of_b_in_HSE06": "0.60 -0.23 0.77"}, {"nucleus": "¹³⁹La", "count": 1, "place_Å": "-2.46 1.29 3.22", "from_the_nearest_atom_with_the_most_spin_Å": 2.78, "neighbours": "7 O at 2.33 to 2.78 Å", "spin_on_each_atom": {"HSE06": -0.005, "DD-PBE0": -0.005, "r²SCAN": -0.006, "PBEsol": -0.006}, "spin_in_its_sphere_in_HSE06": {"p": -0.001, "d": -0.002, "f": -0.001}, "isotropic_a_MHz": {"HSE06": -12.3, "DD-PBE0": -12.1, "r²SCAN": -13.2, "PBEsol": -8.85}, "axial_b_MHz": {"HSE06": -1.05, "DD-PBE0": -1.04, "r²SCAN": -1.19, "PBEsol": -0.66}, "principal_values_in_HSE06_MHz": [-14.4, -11.9, -10.7], "axis_of_b_in_HSE06": "0.67 0.51 -0.53"}, {"nucleus": "¹³⁹La", "count": 1, "place_Å": "1.51 1.35 3.20", "from_the_nearest_atom_with_the_most_spin_Å": 2.73, "neighbours": "7 O at 2.34 to 2.82 Å", "spin_on_each_atom": {"HSE06": -0.005, "DD-PBE0": -0.005, "r²SCAN": -0.006, "PBEsol": -0.005}, "spin_in_its_sphere_in_HSE06": {"p": -0.001, "d": -0.002, "f": -0.001}, "isotropic_a_MHz": {"HSE06": -11.8, "DD-PBE0": -11.4, "r²SCAN": -12.4, "PBEsol": -8.88}, "axial_b_MHz": {"HSE06": -1.23, "DD-PBE0": -1.2, "r²SCAN": -1.09, "PBEsol": -0.61}, "principal_values_in_HSE06_MHz": [-14.2, -11.1, -10.0], "axis_of_b_in_HSE06": "0.77 -0.51 0.39"}, {"nucleus": "¹³⁹La", "count": 1, "place_Å": "1.58 3.68 0.21", "from_the_nearest_atom_with_the_most_spin_Å": 2.81, "neighbours": "7 O at 2.33 to 2.81 Å", "spin_on_each_atom": {"HSE06": -0.004, "DD-PBE0": -0.004, "r²SCAN": -0.005, "PBEsol": -0.005}, "spin_in_its_sphere_in_HSE06": {"d": -0.002}, "isotropic_a_MHz": {"HSE06": -12.5, "DD-PBE0": -12.5, "r²SCAN": -15.1, "PBEsol": -12.2}, "axial_b_MHz": {"HSE06": -0.84, "DD-PBE0": -0.8, "r²SCAN": -0.77, "PBEsol": -0.86}, "principal_values_in_HSE06_MHz": [-14.2, -12.3, -10.9]}, {"nucleus": "¹⁷O", "count": 1, "place_Å": "-2.33 3.60 3.86", "from_the_nearest_atom_with_the_most_spin_Å": 2.92, "neighbours": "4 La at 2.37 to 2.45 Å", "spin_on_each_atom": {"HSE06": 0.027, "DD-PBE0": 0.029, "r²SCAN": 0.041, "PBEsol": 0.057}, "spin_in_its_sphere_in_HSE06": {"s": 0.001, "p": 0.025}, "isotropic_a_MHz": {"HSE06": -3.57, "DD-PBE0": -3.45, "r²SCAN": -5.86, "PBEsol": -2.83}, "core's_part_of_a_in_HSE06_MHz": 4.2, "axial_b_MHz": {"HSE06": -5.1, "DD-PBE0": -5.42, "r²SCAN": -7.2, "PBEsol": -8.98}, "principal_values_in_HSE06_MHz": [-13.8, 1.55, 1.49], "axis_of_b_in_HSE06": "-0.52 0.48 0.70", "quadrupole_coupling_eQVzz/h_MHz": {"HSE06": -0.8, "DD-PBE0": -0.84, "r²SCAN": -0.98, "PBEsol": -1.22}, "η_in_HSE06": 0.28}], "agreement_between_methods": {"about": "Each is against HSE06. The overlap is 1 − Σ|s − s′|/Σ(|s| + |s′|) over all atoms, and is 1 where their spins are the same. The counts and the mean are over the shells above that have a principal value of 5 MHz or more in HSE06, and the mean is of the changes' sizes, in the principal value whose axis lies nearest to that of HSE06's largest. DD-PBE0 has nearly HSE06's share of exact exchange in this host, so their agreement is little test.", "DD-PBE0": {"overlap_of_the_atoms'_spins": 0.99, "shells_with_the_same_sign_of_a": "7 of 7", "same_strongest_shell": true, "mean_change_in_the_largest_principal_value_percent": 3}, "r²SCAN": {"overlap_of_the_atoms'_spins": 0.89, "shells_with_the_same_sign_of_a": "7 of 7", "same_strongest_shell": true, "mean_change_in_the_largest_principal_value_percent": 17}, "PBEsol": {"overlap_of_the_atoms'_spins": 0.68, "shells_with_the_same_sign_of_a": "7 of 7", "same_strongest_shell": true, "mean_change_in_the_largest_principal_value_percent": 30}}, "host_crystal": {"space_group": "P-3m1", "primitive_cell_Å": ["3.9352 0.0000 0.0000", "-1.9676 3.4080 0.0000", "0.0000 0.0000 6.1270"], "supercell_matrix": [[2, 4, 0], [2, -2, 0], [-1, -2, -2]], "nearest_image_Å": 13.6}, "run_times": ["a rough start in PBEsol or PBEsol+U, an HSE06 relaxation, and the couplings in HSE06 and then in the three other methods, in VASP (120 atoms): 9,789 s on 16 vCPUs (AMD EPYC)."]}